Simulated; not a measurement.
{"formula": "Na2Bi5AuO11", "space_group": "P4/mbm", "property": "refractive index and optical absorption", "method": {"name": "r²SCAN by independent particles, moved to HSE06's gap, without excitons, local fields, phonons or spin–orbit coupling", "program": "dft", "known_error": "In our tests on 54 crystals with direct gaps over 1.2 eV, it missed the refractive index measured below the gap by 3% on average, while Abbe numbers were about a quarter too high, and absorption near the edge was often only half the measured."}, "notes": ["If p, d or f levels of Bi and Au form a band edge, spin–orbit coupling mixes them, which can brighten a weak or forbidden transition, though not one that parity forbids, and can shrink the spread between polarisations.", "The onsets share the error of HSE06's gap. In our tests on 56 compounds of Tl, Pb or Bi, HSE06 without spin–orbit coupling missed the measured gap by 0.5 eV on average, and was usually too wide.", "The remaining notes are on the crystal's structure and ground state.", "In our tests on compounds of Rh, Ir, Pd, Pt or Au with oxygen or a halogen, the gap in r²SCAN was typically 30 to 50% narrower than HSE06's, which may itself be too wide.", "With spin–orbit coupling a gap in r²SCAN is usually too narrow, so it needn't be nearer the real one than the gap without."], "caution": "Some of these results are doubtful; see the notes after them.", "values": {"refractive_index_at_long_wavelengths": 2.29, "electronic_permittivity": 5.24, "refractive_index_at_589_nm": 2.4, "refractive_index_at_589_nm_by_polarisation": {"across c": 2.36, "along c": 2.48}, "birefringence_at_long_wavelengths": 0.105, "birefringence_at_589_nm": 0.117, "abbe_number": null, "onset_of_direct_absorption_at_1_per_μm_eV": 3.24, "onset_above_band_gap_eV": 1.27, "onset_of_direct_absorption_at_10_per_μm_eV": 3.67, "direct_absorption_at_589_nm_per_μm": 0, "efficiency_of_an_ideal_solar_cell_0.5_μm_thick_by_direct_absorption_percent": 2.8}, "structure": {"cell": {"a": 12.279, "c": 3.875}, "sites": [["Na", "4g", 0.206, 0.706, 0], ["Bi", "2d", 0, 0.5, 0], ["Bi", "8j", 0.0475, 0.2305, 0.5], ["Au", "2a", 0, 0, 0], ["O", "2c", 0, 0.5, 0.5], ["O", "4h", 0.2907, 0.7907, 0.5], ["O", "8i", 0.0025, 0.6706, 0], ["O", "8i", 0.1093, 0.1222, 0]], "relaxed_in": "r²SCAN", "starting_structure": "a measured one from the Crystallography Open Database"}, "ground_state": {"method": "r²SCAN", "program": "dft", "energy_above_hull_meV_per_atom": 67, "magnetic_order": "none"}, "notes_on_the_results": {"notes": ["Every transition is moved up by 0.91 eV, which makes the least direct gap 2.63 eV, as in HSE06. The band gap in HSE06 is 1.97 eV, and without phonons nothing is absorbed between the two.", "The transition across r²SCAN's least direct gap, at Γ, is forbidden or nearly so: its Kane energy 2|p|²/m is under 0.01 eV. The first transition at that point whose mean Kane energy is 1 eV or more lies 1.48 eV higher.", "Direct absorption that is under 1 per μm, but can still matter in a thick piece, begins at the least direct gap of 2.63 eV.", "Some polarisation reaches 1 per μm at 2.93 eV, but from 2.98 to 3.22 eV none does, and only at 3.43 eV do they all. By axis, it is first reached at 2.93 eV across c and 3.43 eV along c. In between, the strongest absorption falls back to 0.75 per μm, at 3.14 eV.", "Up to 10 eV, the mean ε₂, smoothed by 0.1 eV, has a peak of 7.9 at 5.8 eV.", "The mean index rises by 0.0983 from 656 to 486 nm, for an Abbe number of 14.3, which doesn't count, since the crystal absorbs at or near those wavelengths.", "Sunlight (AM1.5G) offers 15.4 mA/cm² above the band gap of 1.97 eV, of which a film 500 nm thick on a mirror, with no reflection at its front, absorbs 1.9 by direct transitions. With only the radiative loss of a perfect absorber with that gap, a film's efficiency would be 2.8%. With so indirect a gap a real film also absorbs with a phonon's help, as silicon does, and could be far more efficient.", "Spin–orbit coupling, which is left out, narrows the least direct gap by 0.25 eV, and may move the onsets by as much.", "A weaker band lies below the main absorption, and the onset at 1 per μm may be either's.", "The remaining notes are on the crystal's structure and ground state.", "The ground state's band edges weren't searched for again with spin–orbit coupling, so its gap with that may be too wide."]}, "run_times": {"this_property": ["HSE06 single point with band energies (38 atoms, 32 k-points, bands at 2 k-points): 46 s on 32 vCPUs (AMD EPYC).", "r²SCAN single point with independent-particle optics (38 atoms, 32 k-points, 299 bands, k·p interpolation between the k-points): 4.4 min on 4 vCPUs (Intel Xeon).", "r²SCAN single point with independent-particle optics (38 atoms, 32 k-points, 1 k-point for the optics, 56 empty bands): 86 s on 4 vCPUs (Intel Xeon).", "Together these used 48 vCPU-minutes."]}}